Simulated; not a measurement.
{"formula": "LaMgGeSi", "space_group": "I4_1/amd", "property": "Bader charges", "method": {"name": "r²SCAN, with Bader's analysis of the density", "program": "our DFT code", "known_error": "In our tests on over 100 crystals, our DFT code's and VASP's mean charges of an element differed by 0.01 e in the median, and by about 0.3 e at most, in perchlorates, where our DFT code's match a calculation with all the electrons."}, "notes": ["A Bader charge is not an oxidation state: in a salt it's usually smaller, and in an alloy it also counts how the atoms share the space.", "Our own script averages the atoms' charges, and gives any maximum of the density on a bond between two like atoms of a non-metal or metalloid to those atoms.", "Electrons between the atoms, as in an electride, count as an atom's unless the density has a maximum there."], "values": {"mean_charges_e": {"La": 1.42, "Mg": 1.31, "Ge": -2.1, "Si": -0.62}, "mean_basin_volumes_Å3": {"La": 23.3, "Mg": 9.2, "Ge": 34.4, "Si": 21.4}}, "structure": {"origin_choice": 2, "cell": {"a": 4.351, "c": 37.304}, "sites": [["La", "8e", 0, 0.25, 0.2978], ["Mg", "8e", 0, 0.25, 0.125], ["Ge", "8e", 0, 0.25, 0.8274], ["Si", "8e", 0, 0.25, 0.7635]], "relaxed_in": "r²SCAN", "starting_structure": "a calculated one, made by putting other elements into a structure from the Materials Project or the Crystallography Open Database and relaxing it with the learned potential PET-OMat"}, "ground_state": {"method": "r²SCAN", "program": "our DFT code", "energy_above_hull_meV_per_atom": 0, "magnetic_order": "none"}, "run_times": {"this_property": ["Our DFT code, r²SCAN single point with Bader charges (16 atoms, 256 k-points): 62 s on 4 vCPUs (AMD EPYC)."]}}